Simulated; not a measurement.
{"formula": "Ba2CaAu4Sn3", "space_group": "P-4m2", "property": "plasma frequency and Fermi velocity", "method": {"name": "r²SCAN", "program": "The DFT code and BoltzTraP2 26.3.1", "known_error": "In our tests on 28 metals, its plasma frequencies missed the measured ones by 13% in the median and were mostly too high, most of all in the magnets Fe and FeSn, at 1.7 and 2.6 times the measured."}, "notes": ["BoltzTraP2 interpolated the bands from 207 irreducible k-points. The sums over the Fermi surface are at 300 K, without spin–orbit coupling. The plasma frequency is Drude's, unscreened. All electrons are taken to have one mean free path λ, which isn't calculated. Correlations that make electrons heavier are left out."], "values": {"plasma_frequency_eV": 3.53, "rms_fermi_velocity_1e5_m_per_s": 5.72, "resistivity_times_mean_free_path_1e-16_ohm_m2": 23.9, "lowest_plasma_frequency_eV": 2.9, "highest_plasma_frequency_eV": 3.81, "resistivity_times_mean_free_path_along_best_axis_1e-16_ohm_m2": 20.5, "resistivity_times_mean_free_path_along_worst_axis_1e-16_ohm_m2": 36.1}, "structure": {"cell": {"a": 4.864, "c": 11.468}, "sites": [["Ba", "2g", 0, 0.5, 0.2711], ["Ca", "1a", 0, 0, 0], ["Au", "1c", 0.5, 0.5, 0.5], ["Au", "1d", 0, 0, 0.5], ["Au", "2g", 0, 0.5, 0.8595], ["Sn", "1b", 0.5, 0.5, 0], ["Sn", "2g", 0, 0.5, 0.6218]], "relaxed_in": "r²SCAN", "starting_structure": "a calculated one from the Alexandria database"}, "ground_state": {"method": "r²SCAN", "program": "dft", "energy_above_hull_meV_per_atom": 53, "magnetic_order": "none"}, "notes_on_the_results": {"notes": ["The plasma frequency is 3.81 eV in the ab plane and 2.90 along c, with a root mean square of 3.53. On their own k-mesh, these sums have 0.40 states per eV and atom at the Fermi level.", "The resistivity times λ is 20.5 × 10⁻¹⁶ Ω m² in the ab plane and 36.1 along c, with a harmonic mean of 23.9."]}, "run_times": {"this_property": ["r²SCAN single point with band energies (10 atoms, 192 k-points, bands at 40 k-points): 34 s on 4 vCPUs (AMD EPYC).", "r²SCAN single point with band energies, 4 runs (10 atoms, 192 k-points): from 17 s (bands at 90 k-points) to 73 s (bands at 320 k-points) on 16 vCPUs (AMD EPYC), summing to 2.2 min.", "BoltzTraP2, band interpolation and Boltzmann transport, 3 runs (10 atoms, 5 bands): from 3 s (40 irreducible k-points) to 5 s (207 irreducible k-points) on 4 vCPUs (AMD EPYC), summing to 11 s.", "Together these used 39 vCPU-minutes."]}}